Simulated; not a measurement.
{"formula": "Zr2Ta2Rh", "space_group": "I4/mmm", "property": "Bader charges", "method": {"name": "r²SCAN, with Bader's analysis of the density", "program": "our DFT code", "known_error": "In our tests on over 100 crystals, our DFT code's and VASP's mean charges of an element differed by 0.01 e in the median, and by about 0.3 e at most, in perchlorates, where our DFT code's match a calculation with all the electrons."}, "notes": ["A Bader charge is not an oxidation state: in a salt it's usually smaller, and in an alloy it also counts how the atoms share the space.", "Our own script averages the atoms' charges, and gives any maximum of the density on a bond between two like atoms of a non-metal or metalloid to those atoms.", "Electrons between the atoms, as in an electride, count as an atom's unless the density has a maximum there.", "The values leave out spin–orbit coupling."], "structure": {"cell": {"a": 3.34, "c": 16.751}, "sites": [["Zr", "4e", 0, 0, 0.4033], ["Ta", "4e", 0, 0, 0.2052], ["Rh", "2a", 0, 0, 0]], "relaxed_in": "r²SCAN", "starting_structure": "a calculated one from the Alexandria database"}, "values": {"mean_charges_e": {"Zr": 1.22, "Ta": -0.4, "Rh": -1.63}, "mean_basin_volumes_Å3": {"Zr": 14.9, "Ta": 20.3, "Rh": 22.9}}, "ground_state": {"method": "r²SCAN", "program": "our DFT code", "energy_above_hull_meV_per_atom": 26, "magnetic_order": "none"}, "run_times": {"this_property": ["Our DFT code, r²SCAN single point with Bader charges (5 atoms, 1,125 k-points): 17 s on 4 vCPUs (AMD EPYC)."]}}